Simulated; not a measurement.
{"formula": "Sm2Co3Ga9", "space_group": "Cmcm", "property": "plasma frequency and Fermi velocity", "method": {"name": "r²SCAN", "program": "Our DFT code and BoltzTraP2 26.3.1", "known_error": "In our tests on 28 metals, its plasma frequencies missed the measured ones by 13% in the median and were mostly too high, most of all in the magnets Fe and FeSn, at 1.7 and 2.6 times the measured."}, "notes": ["BoltzTraP2 interpolated the bands from 596 irreducible k-points. The sums over the Fermi surface are at 300 K, without spin–orbit coupling. The plasma frequency is Drude's, unscreened. All electrons are taken to have one mean free path λ, which isn't calculated. Correlations that make electrons heavier are left out.", "The remaining notes are on the crystal's structure and ground state.", "Sm is calculated as trivalent, with its 4f electrons held in the core, so their moment and levels are left out. Its PAW file is pslibrary's, regenerated with an added f projector that was set by agreement with VASP.", "r²SCAN puts the magnetic metals Cr, Fe and Co too low in energy beside many of their compounds, so one that has been made can seem unstable, most of all where that element is among its competing phases."], "structure": {"cell": {"a": 12.665, "b": 7.347, "c": 9.468}, "sites": [["Sm", "8g", 0.1648, 0.1673, 0.25], ["Co", "4a", 0, 0, 0], ["Co", "8e", 0.3294, 0, 0], ["Ga", "4c", 0, 0.8752, 0.25], ["Ga", "8f", 0, 0.3364, 0.056], ["Ga", "8g", 0.105, 0.5594, 0.25], ["Ga", "16h", 0.1653, 0.1686, 0.5689]], "relaxed_in": "r²SCAN", "starting_structure": "a calculated one from the Materials Project"}, "values": {"plasma_frequency_eV": 2.77, "rms_fermi_velocity_1e5_m_per_s": 3.49, "resistivity_times_mean_free_path_1e-16_ohm_m2": 24.0, "lowest_plasma_frequency_eV": 2.13, "highest_plasma_frequency_eV": 3.07, "resistivity_times_mean_free_path_along_best_axis_1e-16_ohm_m2": 19.6, "resistivity_times_mean_free_path_along_worst_axis_1e-16_ohm_m2": 40.7}, "ground_state": {"method": "r²SCAN", "program": "our DFT code", "energy_above_hull_meV_per_atom": 8, "magnetic_order_without_4f_moments": "none"}, "notes_on_the_results": {"notes": ["The plasma frequency is 3.07 eV along a, 2.99 along b and 2.13 along c, with a root mean square of 2.77. On their own k-mesh, these sums have 0.38 states per eV and atom at the Fermi level.", "The resistivity times λ is 19.6 × 10⁻¹⁶ Ω m² along a, 20.3 along b and 40.7 along c, with a harmonic mean of 24.0."]}, "run_times": {"this_property": ["Our DFT code, r²SCAN single point with band energies, 7 runs (28 atoms, 96 k-points): from 22 s (bands at 40 k-points) to 2.2 min (bands at 320 k-points) on 16 vCPUs, summing to 10 min.", "BoltzTraP2, band interpolation and Boltzmann transport, 4 runs (28 atoms, 7 bands): from 3 s (40 irreducible k-points) to 7 s (231 irreducible k-points) on 4 vCPUs (Intel Xeon), summing to 17 s.", "Together these used 2.8 vCPU-hours."]}}